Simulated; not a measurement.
{"material": "amorphous Hf₇₃Lu₁₆Al₁₁ oxynitride with 50% N", "nominal_atomic_percent": {"Al": 4.41, "Hf": 29.29, "Lu": 6.42, "N": 29.94, "O": 29.94}, "how_its_cells_were_made": "The learned potential PET-MAD-S 1.6 cooled 6 melts of about 98 atoms (starting temperature 4100 to 4400 K) at 91 to 98 K/ps, with its pressure corrected to DFT's, to 45% of their starting temperature, and then to 300 K in a few ps. VASP, in r²SCAN+rVV10 without spin, then relaxed each glass's atoms and volume at 0 K. Springs kept the hot anions from pairing. So fast a quench leaves more disorder than a real glass has, and the composition may really crystallise or unmix.", "cell": "Number 2 of 6. One cell's values scatter about the glass's.", "atoms_in_the_cell": {"Al": 5, "Hf": 28, "Lu": 6, "N": 29, "O": 29}, "structure": {"method": "A learned potential's quench, last relaxed in r²SCAN+rVV10 by our DFT code.", "cubic_cell_side_angstrom": 10.848, "positions_angstrom": {"Al": [[8.78, 1.45, 10.17], [0.41, 5.9, 5.33], [5.95, 2.8, 10.77], [2.49, 9.97, 2.04], [5.12, 0.94, 6.02]], "Hf": [[5.75, 9.89, 8.85], [10.63, 1.85, 2.36], [1.27, 4.25, 8.55], [3.37, 6.79, 8.42], [8.25, 4.85, 5.23], [5.1, 10.32, 3.46], [5.62, 3.12, 3.47], [2.62, 2.16, 3.96], [6.22, 5.38, 8.35], [2.33, 9.58, 9.58], [6.28, 6.96, 0.3], [3.09, 7.18, 2.89], [2.04, 0.82, 6.73], [3.53, 5.34, 5.49], [7.92, 0.2, 4.18], [3.38, 1.79, 0.85], [9.2, 7.62, 2.69], [3.9, 4.95, 0.5], [1.04, 6.66, 0.13], [7.38, 2.33, 7.86], [6.21, 6.72, 3.48], [7.49, 9.66, 0.95], [0.73, 4.8, 2.68], [8.04, 8.49, 5.89], [0.12, 10.03, 0.59], [9.18, 4.85, 0.35], [1.03, 1.42, 9.69], [0.8, 8.06, 7.05]], "Lu": [[4.81, 8.4, 6.17], [4.02, 2.59, 8.5], [9.3, 6.16, 8.34], [10.03, 1.67, 6.14], [0.41, 9.84, 4.46], [9.18, 10.06, 8.27]], "N": [[4.97, 6.24, 1.73], [7.35, 7.7, 1.92], [2.39, 2.96, 10.19], [1.06, 1.3, 4.95], [1.57, 2.9, 2.39], [6.81, 10.81, 2.36], [10.26, 1.28, 0.36], [4.42, 6.91, 4.45], [3.99, 3.66, 4.41], [0.87, 2.34, 7.77], [4.96, 3.24, 1.45], [10.59, 5.04, 9.83], [6.76, 4.73, 3.9], [4.03, 8.85, 8.47], [1.12, 9.89, 6.61], [6.83, 8.91, 7.55], [7.75, 5.8, 6.97], [7.69, 5.9, 10.03], [1.87, 5.64, 4.27], [6.46, 8.93, 4.64], [10.28, 6.24, 1.53], [1.65, 8.56, 0.66], [6.16, 1.33, 4.6], [0.31, 10.21, 9.38], [2.2, 5.74, 1.55], [7.62, 2.83, 10.0], [3.52, 0.75, 2.79], [2.26, 0.16, 0.33], [8.86, 10.5, 6.04]], "O": [[0.26, 5.56, 7.09], [4.92, 6.3, 7.11], [9.81, 3.64, 1.87], [4.12, 9.0, 2.27], [10.78, 7.62, 5.22], [1.49, 7.67, 8.97], [5.91, 0.88, 7.67], [4.2, 10.36, 5.49], [8.26, 6.86, 4.38], [8.43, 3.07, 6.31], [0.66, 10.77, 2.45], [9.19, 1.4, 8.36], [10.16, 4.83, 4.45], [4.9, 6.45, 9.76], [9.39, 8.93, 0.96], [9.28, 9.4, 3.61], [2.58, 7.18, 6.55], [9.64, 8.09, 7.67], [6.04, 8.9, 10.63], [9.3, 1.59, 3.89], [4.92, 1.39, 10.29], [2.99, 4.59, 7.5], [2.48, 5.59, 9.84], [5.1, 4.05, 9.79], [2.77, 0.59, 8.65], [1.94, 8.77, 3.43], [7.89, 10.7, 10.02], [3.71, 1.91, 6.4], [5.91, 3.58, 7.5]]}}, "density": {"method": "The volume that VASP's r²SCAN+rVV10 gave after the learned potential's quench.", "known_error": "It was 4% from the measured density (root mean square) in 45 oxide glasses and dense films.", "g_per_cm3": 9.17}, "thermal_conductivity": {"method": "Calculated by the harmonic theory of Allen and Feldman, in r²SCAN+rVV10 without spin, by our plane-wave PAW DFT code. That relaxed the cell's atoms again at its volume, to 0.003 eV/Å, and found its force constants by perturbation theory, at 500 eV and Γ. They were interpolated to 4×4×4 wavevectors, with the long-ranged forces of the Born charges. A mode's diffusivity sums its couplings to the others by the heat flux, and we gave that sum's delta function a Gaussian's standard deviation of 1.2 meV, which is four spacings of the lower half of the modes. The modes have Bose–Einstein statistics, and the structure is frozen at every temperature. Anharmonicity, the long free paths of sound waves, any electrons' heat and a film's interfaces are left out.", "known_error": "It usually reads low, and it failed its check on films. For about 55 bulk oxide glasses at room temperature, it gave a median 0.8 of the measured value, and 0.65 to 1.1 for eight in ten. About a quarter of those were measured as diffusivities, which we multiplied by our own heat capacities. For 19 oxide and nitride films the median was 0.8 too, but that range was 0.5 to 1.6, and it predicted the changes between one laboratory's films no better than assuming none. In–Zn and In–Ga–Zn oxides read 0.45 to 0.75, and no oxide of Hf or Zr could be checked. Other temperatures are nearly unchecked, and the cold values can be much lower still, as Si₃N₄'s was at 100 K.", "cautions": ["Some of these results are doubtful; see the notes after them."], "at_300_k_w_per_m_k": 0.705, "along_x_y_and_z_at_300_k_w_per_m_k": [0.699, 0.685, 0.731], "by_temperature_w_per_m_k": {"100 K": 0.368, "150 K": 0.485, "200 K": 0.579, "250 K": 0.651, "300 K": 0.705, "400 K": 0.774, "500 K": 0.813, "600 K": 0.837}, "notes_on_the_results": {"cautions": ["In this cell, some interpolated modes away from Γ are imaginary, and are left out."]}}, "dielectric_response": {"method": "Perturbation theory in r²SCAN+rVV10 by our DFT code, on a shifted 2×2×2 mesh, with the ions' part from the harmonic modes at Γ. One soft mode can dominate that part in a cell.", "known_error": "These weren't themselves checked against measurements. In 356 oxide cells both constants were a median 2% above those of a method in VASP, whose static constant erred by about 25% against measured oxides. That one was 1.6 to 1.8 times too high for five of nine films with much La or Zr, and only 0.4 to 0.6 of the four highest measured constants, those of Nb₂O₅, SrTa₂O₆, LaLuO₃ and a bismuth borate.", "electronic_dielectric_constant": 5.51, "static_dielectric_constant": 31.4, "mean_born_charges_e": {"Al": 2.73, "Hf": 4.67, "Lu": 3.62, "N": -3.13, "O": -2.6}}, "run_times": ["r²SCAN+rVV10 relaxation, perturbation theory with a field and Allen–Feldman sums in our DFT code (97 atoms): 853 s on 16 vCPUs (AMD EPYC)."]}